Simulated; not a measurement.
{"formula": "Bi5Ga3Cl12", "space_group": "R-3c", "property": "effective masses", "method": {"name": "r²SCAN+rVV10 without spin–orbit coupling or phonons, as the bare bands' conductivity masses, averaged over each edge's carriers at 300 K", "program": "The DFT code and BoltzTraP2 26.3.1"}, "notes": ["A carrier's mass is the harmonic mean over directions.", "The distance to the next band is the least at one k-point, among the states within 0.1 eV of the edge.", "Spin–orbit coupling on its heavy atoms can change the masses markedly.", "Spin–orbit coupling splits a degenerate valence top, and can make the holes' density-of-states mass lighter.", "Coordinates of k are in the reciprocal axes of the conventional cell.", "The remaining notes are on the crystal's structure and ground state.", "A measured crystal that otherwise matches it is reported with a distortion to a lower symmetry, which the calculated one lacks.", "Without spin–orbit coupling, the gap in r²SCAN+rVV10 of a compound of Pb, Bi or Po can be far wider than the real one, as it is in PbTe and Bi₂Te₃.", "With spin–orbit coupling a gap in r²SCAN+rVV10 is usually too narrow, so it needn't be nearer the real one than the gap without."], "caution": "Some of these results are doubtful; see the notes after them.", "values": {"electron_mass_mₑ": 4.9, "electron_masses_by_direction_mₑ": {"in the ab plane": 4.9, "along c": 4.8}, "electron_density_of_states_mass_mₑ": 8.8, "effective_density_of_conduction_states_at_300_K_per_cm3": 6.5e+20, "conduction_bottom_at": "zone-boundary point k = (0, 0.5, 1)", "distance_to_the_next_conduction_band_eV": 0.0, "hole_mass_mₑ": 7.1, "hole_masses_by_direction_mₑ": {"in the ab plane": 11, "along c": 4.1}, "hole_density_of_states_mass_mₑ": 9.1, "effective_density_of_valence_states_at_300_K_per_cm3": 6.9e+20, "valence_top_at": "Γ", "distance_to_the_next_valence_band_eV": 0.0}, "structure": {"cell": {"a": 11.753, "c": 29.934}, "sites": [["Bi", "12c", 0, 0, 0.1714], ["Bi", "18e", 0.1606, 0, 0.25], ["Ga", "18e", 0.5256, 0, 0.25], ["Cl", "36f", 0.0046, 0.4226, 0.1902], ["Cl", "36f", 0.0558, 0.2169, 0.4095]], "relaxed_in": "r²SCAN+rVV10", "starting_structure": "a calculated one from the Materials Project"}, "ground_state": {"method": "r²SCAN+rVV10", "program": "dft", "energy_above_hull_meV_per_atom": 0, "magnetic_order": "none"}, "notes_on_the_results": {"notes": ["Two bands meet at the conduction bottom, to within 5 meV.", "Two bands meet at the valence top, to within 5 meV.", "The remaining notes are on the crystal's structure and ground state.", "The ground state's band edges weren't searched for again with spin–orbit coupling, so its gap with that may be too wide."], "on_the_method": {"known_error": "We have no test on bands as narrow as its electrons' and holes', whose masses depend strongly on the functional, and whose real carriers often hop as small polarons."}}, "run_times": {"this_property": ["r²SCAN+rVV10 single point with band energies, 6 runs (40 atoms, 2×2×2 k-mesh): from 12 s (bands at 1 k-point) to 5.2 min (bands at 320 k-points) on 16 vCPUs, summing to 11 min.", "BoltzTraP2, band interpolation and Boltzmann transport (40 atoms, 11 bands, 137 irreducible k-points): 3 s on 4 vCPUs (AMD EPYC).", "Together these used 3.0 vCPU-hours."]}}